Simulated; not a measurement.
{"formula": "V3Ni", "space_group": "Pm-3n", "property": "phonon-limited electrical resistivity", "method": {"name": "An attempt at harmonic phonons and their coupling to each spin's electrons by linear response in PBEsol, without spin–orbit coupling", "program": "dft", "known_error": "It leaves out magnons and disorder of the spins, and in our tests it gave 0.24 to 0.79 times the measured resistivities of seven magnets that are ordered at 300 K, and Fe's current a polarisation of 21%, against 77% measured in a film (arXiv:2412.20531)."}, "notes": ["It's in PBEsol since we don't run r²SCAN's linear response on magnets."], "caution": "The crystal's structure or ground state is in some doubt; see the notes after the results.", "values": {"resistivity_300K_microohm_cm": null}, "structure": {"cell": {"a": 4.641}, "sites": [["V", "6c", 0.25, 0, 0.5], ["Ni", "2a", 0, 0, 0]], "relaxed_in": "r²SCAN", "starting_structure": "a calculated one from the Materials Project"}, "ground_state": {"method": "r²SCAN", "program": "dft", "energy_above_hull_meV_per_atom": 0, "magnetic_order": "antiferromagnetic"}, "notes_on_the_results": {"notes": ["No value is given. PBEsol loses its moments, so the response would be of another state than the ground state's. Either state may be the real one.", "The remaining notes are on the crystal's structure and ground state.", "DFT often gives a metal weak moments that the real one lacks, so this one's may not be real."]}, "run_times": {"this_property": ["PBEsol single point, 2 runs (8 atoms, spin-polarised): 13 s (96 k-points) and 37 s (896 k-points) on 4 vCPUs.", "PBEsol relaxation, 2 runs (8 atoms): 14 s (896 k-points, 4 steps) and 16 s (360 k-points, 7 steps) on 4 vCPUs (AMD EPYC).", "Together these used 5.3 vCPU-minutes."]}}